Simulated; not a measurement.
{"step": "CH3CH2I* → C2H5* + I*", "covered_by": "Me-amd*, 5 in the cell, or 3.1 a nm²", "abbreviations": {"Me-amd": "N,N'-dimethylacetamidinate, C4H9N2"}, "face": "Ru(0001)", "about": "Part of a network of reactions for the thermal atomic layer deposition of Ru on itself. The slab was cut from the crystal at rev-vdW-DF2's lattice (a = 2.711, c = 4.276 Å), and is 6.4 Å thick, with its lowest 50% of atoms held. In rev-vdW-DF2's tests of this slab with Cl, CO and an adatom, a finer k-mesh than the energies' moved an energy of adsorption by up to 0.01 eV (0.5%), a wider cell (where the site was the same) by 0.01 eV (0.6%), and more held layers by 0.07 eV (3.3%), where the percentages are of those energies' mean size.", "method": "Plane-wave PAW DFT in our DFT code. rev-vdW-DF2 made the structures and vibrations, from starts that learned potentials proposed, and r²SCAN+rVV10, optB88-vdW and RPBE are single points on those structures. optB88-vdW is close kin to rev-vdW-DF2, so their agreement shows little. RPBE has no dispersion, so it binds large fragments too weakly, to the slab and to each other. A star marks what is adsorbed. Energies are electronic, with no zero-point energy unless they say so. PET-MAD ran with D3 dispersion. The slab is Ru100, with its lowest 50 atoms held, in a cell of 1.59 nm² by 25 Å, with a dipole correction. Its k-mesh is 2×2 shifted for structures and 3×3 shifted for energies, which are extrapolated from a Gaussian smearing of 0.2 eV. Each energy had a search for lower electronic states. rev-vdW-DF2's also tested for a magnet, and the other methods have spin only where it found one. In a bond or a structure the slab's atoms are marked (s) and the layer's (l), and z is from the slab's highest atom under the layer alone. Atoms count as bonded within 1.22 times the sum of their covalent radii plus 0.1 Å, and hollows of different stacking aren't told apart. Wavenumbers are with the slab held still, so by the reduced mass the stretch of a bond to one of its atoms is too low, by up to about half where that atom is much the lighter. The layer is held still too, so the stretch of a heavy atom's bond to one of its light atoms can be several times too low. The layer's copies are spectators, and whatever the equation names is added to them. Every structure has that same count, which stay whole on the slab but are arranged anew, and its energy is taken against the layer alone, as its own search arranged it, which needn't be the lowest way. What is added can squeeze the spectators into the rest of a small cell, which can cost more than on a wide face at this coverage. Only a metal atom that is added, bare or in a complex, may bond to spectators, and not if one of its ligands is their like. Any other bond to one counts as another species, and so as another step. Whether such a layer would form, or last at a process's temperature, isn't tested here. Each reactant and product is at its lowest found, in a cell of its own with the whole layer.", "the_layer_alone_in_rev-vdW-DF2": {"copies_by_their_bonds": {"N to 1 Ru (×2)": 3, "N to 1 Ru; N to 2 Ru": 2}}, "search": "The learned potential PET-MAD began 18 scans and 40 guesses with the bonds half made, tried tops in 112 further arrangements of the spectators, and refined the lowest. DFT tried 3 of its lowest paths, and a lower one may exist. Moves between sites, of the spectators too, are taken to be faster than the step.", "known_errors": ["Against 15 barriers of small molecules on Ru, Rh, Ir and NiAl, derived from measurements (three are those of functionals that match molecular beams, one of them RPBE), the mean absolute error was 0.41 eV (46% of the mean size) in rev-vdW-DF2, 0.50 (55%) in r²SCAN+rVV10, 0.35 (39%) in optB88-vdW and 0.16 (18%) in RPBE. On average rev-vdW-DF2 put the 7 from the gas 0.56 eV (77%) too low, the 5 splittings on the surface 0.29 eV (31%) too low and the 3 recombinations 0.28 eV (22%) too high. In rev-vdW-DF2, 29 differences between them of over 0.2 eV (0.87 on average) were 58% off, and 86% had the right sign. So rev-vdW-DF2 missed our pass mark (0.2 eV and 25%, with differences under 50% off and 85% right in sign). RPBE met it. Trends between faces are barely tested. No measured case had a halogen, a precursor or a large ligand, or was on Mo or a silicide.", "That check is of clean faces. Among spectators only two values were checked, water's binding among O on Ru and CO's barrier to burning among O on Rh (with 0.44 of a layer, against the measured 0.5), and the mean absolute error was 0.18 eV (20% of the mean size) in rev-vdW-DF2, 0.33 (37%) in r²SCAN+rVV10, 0.18 (21%) in optB88-vdW and 0.27 (30%) in RPBE. These are too few for a pass.", "A lower arrangement may exist. A fragment that is no step's reactant has seldom had such a start.", "Of 161 random states and tops on covered faces, a search twice as long from another seed found one lower by over 0.1 eV for 29 (18%), by 1.12 eV at most, and only a higher one for 25. It found one for 1 of the 2 that had none.", "In 14 random cases with no spin in the narrower cells, VASP's r²SCAN+rVV10 gave the saddles' heights over their two ends within 0.008 eV of this program's on average (1.0% of their mean size), and 0.04 eV at worst."], "outcome": "The top is a saddle that was converged on DFT's forces, with a negative curvature along its mode. DFT relaxations from its two sides gave the structures before and after it. Those could stop at 0.05 eV/Å, so either may be a shelf and no true minimum.", "top_above_the_reactants_eV": {"covered": {"r²SCAN+rVV10": 0.3, "optB88-vdW": 0.32, "RPBE": 0.41}, "clean": {"rev-vdW-DF2": 0.1, "r²SCAN+rVV10": 0.13, "optB88-vdW": 0.11, "RPBE": 0.16}}, "top_above_the_free_molecule_eV": {"covered": {"r²SCAN+rVV10": -0.56, "optB88-vdW": -0.3, "RPBE": 1.87, "signs": "differ, but only by RPBE's"}, "clean": {"rev-vdW-DF2": -1.33, "r²SCAN+rVV10": -1.51, "optB88-vdW": -1.28, "RPBE": -0.28}}, "top_above_the_products_eV": {"covered": {"r²SCAN+rVV10": 1.69, "optB88-vdW": 1.59, "RPBE": 1.46}, "clean": {"rev-vdW-DF2": 1.74, "r²SCAN+rVV10": 1.97, "optB88-vdW": 1.63, "RPBE": 1.49}}, "reaction_energy_eV": {"covered": {"rev-vdW-DF2": -1.26, "r²SCAN+rVV10": -1.39, "optB88-vdW": -1.26, "RPBE": -1.04, "range": "0.35 eV, 28% of their mean size (0.13 eV without RPBE)", "signs": "agree"}, "clean": {"rev-vdW-DF2": -1.63, "r²SCAN+rVV10": -1.84, "optB88-vdW": -1.51, "RPBE": -1.32}}, "rise_of_the_top_from_the_clean_face_eV": {"r²SCAN+rVV10": 0.95, "optB88-vdW": 0.98, "RPBE": 2.15, "signs": "agree"}, "rates": {"about": "By transition-state theory, at kT/h over the highest in free energy of the top and the two sides, with no tunnelling, diffusion or count of equivalent paths. Where two fragments meet, a constant is per site, and is to be multiplied by both coverages. The adsorbate's atoms vibrate harmonically on a rigid slab, with imaginary modes and those under 50 cm⁻¹ raised to that, which understates the entropy of what is loosely bound. They leave out the layer's own vibrations and the entropy of its arrangements.", "°C": [200, 300, 400], "forward": {"rev-vdW-DF2_zero_point_change_to_the_top_eV": -0.02, "rev-vdW-DF2_prefactor_over_the_top_at_300_°C_per_s": "2.4e+12", "log10_rate_constant_per_s": {"rev-vdW-DF2": [9.5, 10.0, 10.4], "r²SCAN+rVV10": [9.4, 10.0, 10.3], "optB88-vdW": [9.2, 9.8, 10.2], "RPBE": [8.2, 9.0, 9.5], "range": [1.3, 1.0, 0.9], "range_without_RPBE": [0.3, 0.2, 0.2]}}, "backward": {"rev-vdW-DF2_zero_point_change_to_the_top_eV": -0.05, "rev-vdW-DF2_prefactor_over_the_top_at_300_°C_per_s": "6.5e+13", "log10_rate_constant_per_s": {"rev-vdW-DF2": [-2.3, 0.6, 2.6], "r²SCAN+rVV10": [-3.7, -0.6, 1.6], "optB88-vdW": [-2.6, 0.3, 2.4], "RPBE": [-1.3, 1.4, 3.3], "range": [2.4, 2.0, 1.7], "range_without_RPBE": [1.4, 1.2, 1.0]}}, "from_the_gas": {"about": "Of an ideal gas that is trapped at every collision, and then either leaves or takes this step, on 15 sites a nm². It assumes a free way to where the path begins, which may be a ready hole in the layer, so the real chance may be orders of magnitude lower.", "collisions_per_site_and_s_at_10_Pa": [6500.0, 5900.0, 5400.0], "log10_chance_per_collision_if_the_way_in_is_free": {"rev-vdW-DF2": [-0.6, -1.0, -1.3], "r²SCAN+rVV10": [0.0, 0.0, -0.1], "optB88-vdW": [-0.6, -1.0, -1.3], "RPBE": [-23.6, -20.1, -17.5], "range": [23.6, 20.1, 17.4], "range_without_RPBE": [0.6, 1.0, 1.2]}}}, "in_rev-vdW-DF2": {"apart": {"CH3CH2I*": "I to 3 Ru", "C2H5*": "C to 1 Ru", "I*": "I to 3 Ru"}, "along_the_path": {"before": {"eV_against_the_top_on_the_structures_mesh": -0.08, "parting_C5–I8_Å": 2.41, "bonded": "I to 3 Ru"}, "top": {"eV_against_the_top_on_the_structures_mesh": 0.0, "parting_C5–I8_Å": 2.71, "bonded": "I to 3 Ru"}, "after": {"eV_against_the_top_on_the_structures_mesh": -1.26, "parting_C5–I8_Å": 3.49, "bonded": "C to 1 Ru; I to 3 Ru"}}, "at_the_top": {"bonds_to_the_slab_Å": {"I8–Ru(s)": [2.71, 2.77, 2.82]}, "own_bonds_Å": {"C1–H2": 1.11, "C1–H3": 1.1, "C1–H4": 1.1, "C1–C5": 1.49, "C5–H6": 1.09, "C5–H7": 1.1}, "bader_charge_e": -0.25, "bader_charges_e": {"C1": 0.02, "H2": -0.01, "H3": -0.02, "H4": -0.01, "C5": -0.16, "H6": 0.02, "H7": 0.01, "I8": -0.1}, "work_function_eV": {"the_layer_alone": 2.63, "with_it": 2.66}, "wavenumbers_cm-1": "58i 60 68 88 97 124 145 206 245 551 725 808 938 1033 1164 1329 1399 1419 1420 2814 2922 2944 2965 3086", "to_the_nearest_spectators_Å": ["H6–H(l) 2.59", "I8–H(l) 2.92", "I8–H(l) 3.35"], "structure_Å": "C1 0.00 0.00 4.45; H2 0.97 -0.54 4.50; H3 0.08 0.86 5.14; H4 -0.75 -0.69 4.85; C5 -0.34 0.44 3.06; H6 0.23 1.26 2.62; H7 -0.60 -0.33 2.32; I8 -2.63 1.61 2.18; Ru(s) -2.66 0.14 -0.09; Ru(s) -4.04 2.49 -0.09; Ru(s) -1.30 2.46 -0.09; H(l) 2.65 1.50 3.53; H(l) -3.32 -0.91 3.49; H(l) -5.81 0.57 2.04"}}, "notes": ["Some of the clean face's values are from a cell of another width.", "In RPBE the reactant lies above the free molecule at this structure, so barriers and rates from that state mean little there."], "doubts": ["The barrier to getting through the layer from the gas has no estimate here, and may be what limits this step."], "run_times": ["a search for a fragment's layers with the learned potential PET-MAD (220 atoms): 5,787 s on 16 vCPUs (AMD EPYC).", "anneals by molecular dynamics, and relaxations with a learned potential, and not DFT (175 atoms): 136 s on one shared H100.", "relaxations with a learned potential, and not DFT (175 atoms): 3 s on one shared H100.", "rev-vdW-DF2 relaxation of a slab in our DFT code, 4 runs (175 atoms): 212 to 501 s each on 16 vCPUs (AMD EPYC).", "rev-vdW-DF2 single point on a slab in our DFT code, with a search for lower electronic states, 2 runs (175 atoms): 58 to 777 s each on 16 vCPUs (AMD EPYC).", "a search for a fragment's poses with the learned potential PET-MAD (108 atoms): 499 s on 16 vCPUs (AMD EPYC).", "a search for a step's saddles with the learned potential PET-MAD, 2 runs (108 to 183 atoms): 1,886 to 4,480 s each on 16 vCPUs (Intel Xeon).", "a search for a fragment's poses among spectators with the learned potential PET-MAD (183 atoms): 1,036 s on 16 vCPUs (AMD EPYC).", "rev-vdW-DF2 search for a saddle and its ends in our DFT code, with the learned potential PET-MAD choosing the steps (183 atoms): 5,148 s on 16 vCPUs (Intel Xeon).", "r²SCAN+rVV10 single point on a slab in our DFT code, with a search for lower electronic states, 2 runs (175 to 183 atoms): 311 to 595 s each on 16 vCPUs (AMD EPYC).", "optB88-vdW single point on a slab in our DFT code, with a search for lower electronic states, 2 runs (175 to 183 atoms): 117 to 190 s each on 16 vCPUs (AMD EPYC, Intel Xeon).", "RPBE single point on a slab in our DFT code, with a search for lower electronic states, 2 runs (175 to 183 atoms): 86 to 107 s each on 16 vCPUs (AMD EPYC).", "a run of our DFT code that needed more memory (183 atoms): 398 s on 16 vCPUs (AMD EPYC).", "rev-vdW-DF2 single point on a slab in our DFT code, with a search for lower electronic states (183 atoms): 475 s on 32 vCPUs (AMD EPYC).", "rev-vdW-DF2 force constants of an adsorbate by finite differences in our DFT code, 2 runs (183 atoms): 1,003 to 1,378 s each on 16 vCPUs (AMD EPYC, Intel Xeon)."]}